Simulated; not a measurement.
{"formula": "Rb2CeCu3Te5", "space_group": "C2/m", "property": "band gap", "method": {"name": "HSE06, without phonons or spin–orbit coupling", "program": "dft", "known_error": "In our tests HSE06 left no gap in two magnets that are measured to have one of about 1 eV or more."}, "notes": ["The calculation keeps the crystal's symmetry, so it could miss a gap that needs orbitals or charges to order, or atoms to pair.", "The remaining notes are on the crystal's structure and ground state.", "r²SCAN leaves the 4f electron of trivalent Ce at the Fermi level, which can make an insulator a metal. A partly filled 4f shell has several states in r²SCAN, and a calculation can end in one that is up to 0.1 eV per atom above the lowest.", "r²SCAN+rVV10 can give a metal moments that are too large, or that the real one lacks, and can choose the wrong order."], "caution": "The crystal's structure or ground state is in some doubt; see the notes after the results.", "values": {"band_gap_eV": 0.0}, "structure": {"cell": {"a": 18.495, "b": 6.159, "c": 12.461, "beta": 112.21}, "sites": [["Rb", "4i", 0.0061, 0, 0.6853], ["Rb", "4i", 0.3274, 0, 0.6762], ["Ce", "4i", 0.2999, 0, 0.1862], ["Cu", "4g", 0, 0.228, 0], ["Cu", "8j", 0.1448, 0.2798, 0.013], ["Te", "4i", 0.118, 0, 0.1481], ["Te", "4i", 0.2186, 0, 0.8975], ["Te", "4i", 0.4625, 0, 0.1431], ["Te", "8j", 0.1378, 0.2624, 0.5707]], "relaxed_in": "r²SCAN+rVV10", "starting_structure": "a calculated one from the Materials Project"}, "ground_state": {"method": "r²SCAN+rVV10", "program": "dft", "energy_above_hull_meV_per_atom": 31, "band_gap_eV": 0.0, "band_gap_with_spin_orbit_eV": 0.0, "magnetic_order": "ferromagnetic", "kind_of_order_is_decided_in_this_method": false}, "notes_on_the_results": {"notes": ["Neither spin has a gap at the Fermi level in HSE06.", "The remaining notes are on the crystal's structure and ground state.", "The magnetic order is undecided, since the lowest states are too close to rank with confidence."]}, "run_times": {"this_property": ["HSE06 single point with band energies, 2 runs (22 atoms, 24 k-points, bands at 4 k-points, spin-polarised): 17 to 34 min each on 32 vCPUs (AMD EPYC).", "PBEsol+U single point, 2 runs (22 atoms, 9 k-points, spin-polarised): 43 s to 2.6 min each on 4 vCPUs (AMD EPYC).", "PBEsol+U single point (22 atoms, 9 k-points, spin-polarised): 5.0 min on 16 vCPUs (Intel Xeon).", "PBEsol+U search for the lowest filling of the orbitals (22 atoms, 9 k-points, spin-polarised, light settings): 3.3 min on 4 vCPUs (AMD EPYC).", "Together these used 29 vCPU-hours."]}}